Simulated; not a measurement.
{"formula": "Mg3Ni", "space_group": "Pnma", "property": "Bader charges", "method": {"name": "r²SCAN, with Bader's analysis of the density", "program": "our DFT code", "known_error": "In our tests on over 100 crystals, our DFT code's and VASP's mean charges of an element differed by 0.01 e in the median, and by about 0.3 e at most, in perchlorates, where our DFT code's match a calculation with all the electrons."}, "notes": ["A Bader charge is not an oxidation state: in a salt it's usually smaller, and in an alloy it also counts how the atoms share the space.", "Our own script averages the atoms' charges, and gives any maximum of the density on a bond between two like atoms of a non-metal or metalloid to those atoms.", "Electrons between the atoms, as in an electride, count as an atom's unless the density has a maximum there."], "structure": {"cell": {"a": 6.991, "b": 7.994, "c": 5.274}, "sites": [["Mg", "4c", 0.0326, 0.25, 0.1127], ["Mg", "8d", 0.1715, 0.0575, 0.6284], ["Ni", "4c", 0.3747, 0.25, 0.9158]], "relaxed_in": "r²SCAN", "starting_structure": "a calculated one from the Alexandria database"}, "values": {"mean_charges_e": {"Mg": 1.35, "Ni": -4.05}, "mean_basin_volumes_Å3": {"Mg": 8.6, "Ni": 48.0}}, "ground_state": {"method": "r²SCAN", "program": "our DFT code", "energy_above_hull_meV_per_atom": 38, "magnetic_order": "none"}, "run_times": {"this_property": ["Our DFT code, r²SCAN single point with Bader charges (16 atoms, 300 k-points): 24 s on 16 vCPUs (Intel Xeon)."]}}